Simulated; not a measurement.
{"formula": "LaTaO4", "space_group": "Cmc2_1", "property": "point defect", "of": {"defect": "Cl on O's site", "site": ["O", "4a", 0, 0.0865, 0.5801]}, "method": {"name": "HSE06 supercell at one k-point, with the atoms relaxed from where r²SCAN left them after a search in PBEsol, and corrected for its size, with r²SCAN's changes of energy in a larger supercell of 120 atoms", "program": "VASP 6.6.1, with our DFT code for the band gap and the permittivities, and pydefect 0.10.1 for the correction", "known_error": "Twenty donors' levels were 0.13 eV from measured ones on average, but the eight deeper than 0.1 eV were 0.3 off and the worst 1.2; those tests had no larger supercell and no relaxation in the hybrid."}, "notes": ["Only the nearest neighbours are listed, so longer bonds may be left out. An element's sites are numbered in the order in which the structure lists them.", "In such a compound of Ta, HSE06's gap may be too wide as well as too narrow, and the levels' depths err with it.", "The remaining notes are on the crystal's structure and ground state.", "In a wide-gap oxide of Ti, V, Nb, Ta, Mo or W, the gap in r²SCAN is typically 0 to 15% below the measured edge of absorption, by our tests."], "caution": "Some of these results are doubtful; see the notes after them.", "values": {"host_band_gap_eV": 4.96, "stable_charges": [1, 0], "further_charges_may_be_stable": true, "transition_levels": [{"charges": "+1/0", "above_valence_band_eV": null, "below_conduction_band_eV": null}]}, "structure": {"cell": {"a": 3.952, "b": 14.707, "c": 5.649}, "sites": [["La", "4a", 0, 0.1712, 0], ["Ta", "4a", 0, 0.4148, 0.0473], ["O", "4a", 0, 0.0865, 0.5801], ["O", "4a", 0, 0.301, 0.2536], ["O", "4a", 0, 0.3367, 0.7804], ["O", "4a", 0, 0.4692, 0.3901]], "relaxed_in": "r²SCAN", "starting_structure": "a measured one from the Crystallography Open Database"}, "ground_state": {"method": "r²SCAN", "program": "our DFT code", "energy_above_hull_meV_per_atom": 0, "magnetic_order": "none"}, "notes_on_the_results": {"notes": ["The perfect crystal gains by a distortion that a defect or a carrier set off in another calculation, so it is probably unstable at 0 K, and these numbers are for the undistorted form.", "Charges from +1 to −1 were calculated, in a supercell of 60 atoms whose images lie 9.5 Å apart. There, at one mean-value k-point, away from Γ, VASP relaxed 23 defect structures with PBEsol, and then, with r²SCAN, the best at each charge that the defect held. A relaxation stops, often at its first step in the second functional, once it is predicted to gain under 4 meV more in the first or 8 meV in the second, and that gain is counted. One that runs out of steps may have up to 50 meV left. The size correction (after Kumagai and Oba) uses a static permittivity of 27 to 67 by axis. Each of three sites of O had its own search through the charges. The numbers here are for the site O1, on which the defect costs least in r²SCAN, to within 0.05 eV, at a charge of 0. Of the four sites that O has, only three were calculated.", "VASP then relaxed the perfect cell and two of the defect's structures in HSE06, on the same lattice. The perfect cell's atoms moved by up to 0.02 Å, which gained 0.05 eV, and the defect's structures were given the same moves beforehand. The valence-band top is the perfect cell's highest level, moved by r²SCAN's step from its k-point to the true top. The gap of 4.96 eV is HSE06's by our DFT code on r²SCAN's structure, plus the 0.05 eV by which relaxing widened it at the cell's k-point. These values leave out spin–orbit coupling, which narrows the ground state's gap by 0.05 eV.", "With r²SCAN, VASP also relaxed the states that are stable or nearly so in a larger supercell, of 120 atoms whose images lie 12.3 Å apart, and corrected them likewise. That changed their energies by −0.05 eV at +1 and −0.03 eV at 0. HSE06 wasn't run in that cell, and its energies at those charges are given the same changes. A still larger cell might move a level by up to as much again, either way.", "As the Fermi level rises through the gap, the defect's charge goes from +1 to 0. (+1/0) isn't settled: at a charge of 0, the study in r²SCAN, with self-interaction taken out, traps its electron, and the hybrid binds it less than that study does, and by under 0.6 eV if at all, starting from a structure from that study. It isn't known whether the defect can turn negative.", "Counting from the valence-band top, the study from r²SCAN's energies, in HSE06's gap of 4.91 eV on r²SCAN's structure, has (+1/0) at 4.59 eV. That study's energy at a charge of 0 isn't plain r²SCAN's, whose self-interaction tends to spread a carrier. The trapped electron's energy is taken from its orbital, as calculated in the same structure without that carrier.", "At a charge of +1, it has 2 Ta at 2.47 Å, 4 O at 2.84 to 2.89 Å and 2 La at 3.10 to 3.25 Å, where O had 2 Ta at 1.99 Å, 1 La at 2.67 Å and 4 O at 2.76 to 2.84 Å, and lies 0.9 Å off the site.", "The defect's own relaxation in HSE06 gained 0.02 eV at +1. With self-interaction taken out, the study in r²SCAN traps an electron 0.32 eV from the conduction-band bottom, at a charge of 0. Methods can differ by half an eV or more on such a carrier, even on one structure.", "At a charge of −1 the extra electrons spread widely from each of the search's usual starting structures that settled in PBEsol, whose conduction band lies too low. So three distorted starting structures were relaxed again at a k-point where that band lies 0.11 eV higher. None gave a settled structure with those electrons localised in the gap. A DX centre isn't ruled out.", "The levels on the other sites are only for information, and are from r²SCAN's energies in the first supercell, counted from HSE06's valence-band top. On O4 it costs 0.01 eV more in mid-gap, and has (+1/0) shallow, about 0.01 eV from the conduction-band bottom by a hydrogen-like model. On O3 it costs 0.17 eV more in mid-gap, and has (+1/0) at 4.42 eV.", "These further numbers aren't settled. A state at a charge of 0 isn't counted, since a carrier is bound less than in r²SCAN with its self-interaction taken out. If it is counted, then by HSE06's own states, at +1 and 0, (+1/0) lies 0.14 eV below the conduction-band bottom.", "No starting structure put a second electron into the first one's distortion, so a state with two may lie lower than any here, which would deepen its level or add one.", "Another form of this crystal is 5 meV per atom lower, so this one may be unstable to a distortion that this supercell can't hold."]}, "run_times": {"this_property": ["Our DFT code, HSE06 single point with band energies (12 atoms, 36 k-points, bands at 6 k-points): 65 s on 16 vCPUs (AMD EPYC).", "Our DFT code, r²SCAN single point with band energies (12 atoms, 135 k-points, bands at 4 k-points): 10 s on 4 vCPUs (AMD EPYC).", "Our DFT code, r²SCAN DFPT Γ-point phonons, permittivity and Born charges with their ground state (12 atoms, 48 k-points, further k-points of its own for the field's response): 23 s on 16 vCPUs (AMD EPYC).", "pydefect, finite-size charge corrections, 36 runs: 2 to 5 s each on 4 vCPUs, summing to 96 s.", "Its runs, timed or not, include those on the perfect crystal, and the semilocal search for the defect's structures."]}}